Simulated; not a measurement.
{"formula": "HgTiTeO6", "space_group": "P-31c", "property": "refractive index and optical absorption", "method": {"name": "r²SCAN by independent particles, moved to HSE06's gap, without excitons, local fields, phonons or spin–orbit coupling", "program": "dft", "known_error": "In our tests on 54 crystals with direct gaps over 1.2 eV, it missed the refractive index measured below the gap by 3% on average, while Abbe numbers were about a quarter too high, and absorption near the edge was often only half the measured."}, "notes": ["If p, d or f levels of Hg and Te form a band edge, spin–orbit coupling mixes them, which can brighten a weak or forbidden transition, though not one that parity forbids.", "The onsets share the error of HSE06's gap. In our tests on 25 oxides of early transition metals to which it gave 2 to 4 eV, HSE06 missed the measured gap, mostly an edge of absorption, by 0.4 eV on average, and was usually too wide.", "The remaining notes are on the crystal's structure and ground state.", "The gap in r²SCAN is typically 20 to 30% too narrow, by our tests."], "caution": "Some of these results are doubtful; see the notes after them.", "values": {"refractive_index_at_long_wavelengths": 2.15, "electronic_permittivity": 4.64, "refractive_index_at_589_nm": 2.23, "refractive_index_at_589_nm_by_polarisation": {"across c": 2.27, "along c": 2.16}, "birefringence_at_long_wavelengths": 0.099, "birefringence_at_589_nm": 0.105, "abbe_number": 20, "onset_of_direct_absorption_at_1_per_μm_eV": 3.83, "onset_above_band_gap_eV": 0.87, "onset_of_direct_absorption_at_10_per_μm_eV": 4.42, "direct_absorption_at_589_nm_per_μm": 0, "efficiency_of_an_ideal_solar_cell_0.5_μm_thick_by_direct_absorption_percent": 0.2}, "structure": {"cell": {"a": 5.197, "c": 9.795}, "sites": [["Hg", "2b", 0, 0, 0], ["Ti", "2c", "1/3", "2/3", 0.25], ["Te", "2d", "2/3", "1/3", 0.25], ["O", "12i", 0.0056, 0.3778, 0.6419]], "relaxed_in": "r²SCAN", "starting_structure": "a calculated one from the Alexandria database"}, "ground_state": {"method": "r²SCAN", "program": "dft", "energy_above_hull_meV_per_atom": 3, "magnetic_order": "none"}, "notes_on_the_results": {"notes": ["Every transition is moved up by 1.03 eV, which makes the least direct gap 3.25 eV, as in HSE06. The band gap in HSE06 is 2.96 eV, and without phonons nothing is absorbed between the two.", "The transition across r²SCAN's least direct gap, at Γ, is forbidden or nearly so: its Kane energy 2|p|²/m is under 0.01 eV. The first transition at that point whose mean Kane energy is 1 eV or more lies 1.15 eV higher.", "Direct absorption that is under 1 per μm, but can still matter in a thick piece, begins at the least direct gap of 3.25 eV.", "The polarisations' onsets lie close together: their spread, from where one reaches 1 per μm to where all do, is 0.03 eV.", "Up to 10 eV, the mean ε₂, smoothed by 0.1 eV, has peaks of 6.6 at 5.4 eV and 3.9 at 8.2 eV.", "Sunlight (AM1.5G) offers 2.1 mA/cm² above the band gap of 2.96 eV, of which a film 500 nm thick on a mirror, with no reflection at its front, absorbs 0.1 by direct transitions. With only the radiative loss of a perfect absorber with that gap, a film's efficiency would be 0.2%.", "Spin–orbit coupling, which is left out, narrows the least direct gap by 0.07 eV, and may move the onsets by as much."]}, "run_times": {"this_property": ["HSE06 single point with band energies (18 atoms, 48 k-points, bands at 2 k-points): 18 s on 16 vCPUs (AMD EPYC).", "r²SCAN single point with independent-particle optics (18 atoms, 75 k-points, 145 bands, k·p interpolation between the k-points): 52 s on 4 vCPUs (AMD EPYC).", "r²SCAN single point with independent-particle optics (18 atoms, 75 k-points, 1 k-point for the optics, 36 empty bands): 14 s on 4 vCPUs (AMD EPYC).", "Together these used 9.2 vCPU-minutes."]}}